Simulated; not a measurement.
{"formula": "Tl5LaSe4", "space_group": "C2/m", "property": "effective masses", "method": {"name": "r²SCAN+rVV10 without spin–orbit coupling or phonons, as the bare bands' conductivity masses, averaged over each edge's carriers at 300 K", "program": "The DFT code and BoltzTraP2 26.3.1", "known_error": "In our tests against HSE06 with spin–orbit coupling, r²SCAN's mean masses were 8% off for the electrons of 12 semiconductors and 13% off for the holes of nine, which were mostly too light."}, "notes": ["A carrier's mass is the harmonic mean over directions.", "The distance to the next band is the least at one k-point, among the states within 0.1 eV of the edge.", "Spin–orbit coupling on its heavy atoms can change the masses markedly.", "Coordinates of k are in the reciprocal axes of the conventional cell.", "The remaining notes are on the crystal's structure and ground state.", "Without spin–orbit coupling, a narrow gap in r²SCAN+rVV10 of a compound of Sb, Te, Hg or Tl can be too wide as well as too narrow.", "With spin–orbit coupling a gap in r²SCAN+rVV10 is usually too narrow, so it needn't be nearer the real one than the gap without."], "structure": {"cell": {"a": 18.867, "b": 4.41, "c": 8.484, "beta": 116.79}, "sites": [["Tl", "2a", 0, 0, 0], ["Tl", "4i", 0.2898, 0, 0.1829], ["Tl", "4i", 0.3511, 0, 0.7172], ["La", "2c", 0, 0, 0.5], ["Se", "4i", 0.1654, 0, 0.5393], ["Se", "4i", 0.4536, 0, 0.2282]], "relaxed_in": "r²SCAN+rVV10", "starting_structure": "a calculated one from the Alexandria database"}, "values": {"electron_mass_mₑ": 0.31, "electron_masses_by_direction_mₑ": {"along b": 0.24, "at 19° from the normal to the ab plane": 0.25, "at 19° from a": 0.66}, "electron_density_of_states_mass_mₑ": 0.9, "effective_density_of_conduction_states_at_300_K_per_cm3": 2.1e+19, "conduction_bottom_at": "near k = (0.73, 0.41, −0.21)", "distance_to_the_next_conduction_band_eV": 0.86, "hole_mass_mₑ": 0.35, "hole_masses_by_direction_mₑ": {"along b": 0.22, "at 3° from the normal to the ab plane": 0.28, "at 3° from a": 2.1}, "hole_density_of_states_mass_mₑ": 0.46, "effective_density_of_valence_states_at_300_K_per_cm3": 7.8e+18, "valence_top_at": "zone-boundary point k = (1, 0, −0.5)", "distance_to_the_next_valence_band_eV": 0.35}, "ground_state": {"method": "r²SCAN+rVV10", "program": "dft", "energy_above_hull_meV_per_atom": 18, "magnetic_order": "none"}, "run_times": {"this_property": ["r²SCAN+rVV10 single point with band energies, 6 runs (10 atoms, 80 k-points): from 11 s (bands at 50 k-points) to 34 s (bands at 320 k-points) on 16 vCPUs (Intel Xeon), summing to 2.6 min.", "r²SCAN+rVV10 single point with band energies (10 atoms, 80 k-points, bands at 1 k-point): 13 s on 4 vCPUs (Intel Xeon).", "BoltzTraP2, band interpolation and Boltzmann transport (10 atoms, 3 bands, 777 irreducible k-points): 21 s on 4 vCPUs (Intel Xeon).", "Together these used 45 vCPU-minutes."]}}